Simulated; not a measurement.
{"material": "amorphous Al₀.₆Mg₀.₄O₀.₉₅N₀.₂₄ on GaN", "family": "amorphous insulators on GaN and silicon carbide", "design": {"channel": "GaN", "host": "Al", "guest": "Mg", "share": 0.4, "nitrogen": 0.2}, "what": "one cell of amorphous Al₀.₆Mg₀.₄O₀.₉₅N₀.₂₄", "formula": "Al36Mg24N14O57", "method": "Quenched from the melt with the learned potential PET-MAD, which also gave the vibrations, and relaxed with its cell in r²SCAN (our DFT code). The gap with vibrations is from one snapshot, so its difference from the gap at rest is noisy. A gap is at Γ. It passes over one filled level for every 20 anions, and up to as many empty ones that are spread over fewer than ten atoms. The optical permittivity is from r²SCAN in VASP.", "check_against_measurements": {"summary": "Barriers for holes were compared with 18 photoemission values from three groups, mostly of simple oxides on GaN. A change of insulator within one group's values was 0.63 eV off, against 1.03 eV for predicting no change, but among the metal oxides alone it was hardly better than predicting no change. Barriers for electrons failed the same check (1.6 eV off, no better than no change), and oxynitrides, the interface's own dipole and the other properties are unchecked.", "properties": {"barrier for holes": {"bar": "missed, with an error in a change of 0.63 eV, where 0.5 was allowed and predicting no change gives 1.03", "least_change_taken_as_resolved": "0.65 eV"}}, "failed": {"barrier for electrons": "an error in a change of 1.63 eV, against a bar of 0.50 and 1.60 for predicting no change"}}, "known_limit": "Against 12 measured cases on GaN and SiC, ten of this method's conduction edges were within about 0.8 eV, as often high as low. MgO's was about 3 eV too low, and that of an oxide of Al and Ti 1.5 eV too high. So a change in the barrier for electrons between insulators was no better than predicting none.", "caveats": ["By our own rule, a cell is partly crystallised if its cations' strongest Bragg peak is over half a perfect crystal's. Glassy ones have 0.15 to 0.4 of it, and some lie between.", "The hybrid's gaps of these glasses can miss those of real films by about 2 eV either way. Silica's is 9.9 eV against a measured 8.9 (Afanas'ev and Stesmans, 2000), and MgO's barriers on GaN are 2.3 eV for holes and 0.1 for electrons, against a measured 1.2 and 2.8 (Supardan and colleagues, 2019)."], "quench_ps": 13.8, "partly_crystallised": false, "density_g_cm3": 2.848, "optical_permittivity_zz": 2.983, "gap_ev": {"r2scan": 3.255, "hse06": 4.12, "dielectric_dependent_pbe0": 5.579, "dielectric_dependent_pbe0_with_vibrations": 5.33}, "cations": {"Al": {"anions_around": 4.194, "median_bond_angstrom": 1.813}, "Mg": {"anions_around": 4.375, "median_bond_angstrom": 2.037}}, "largest_force_left_ev_angstrom": 0.037, "structure_from_learned_potential": {"lattice_angstrom": [[11.599, 0.0, 0.0], [0.0, 11.599, 0.0], [0.0, 0.0, 11.599]], "sites_fractional": [["O", 0.9988, 0.9423, 0.0889], ["O", 0.8292, 0.313, 0.2241], ["O", 0.8202, 0.9001, 0.97], ["Al", 0.1848, 0.4963, 0.0126], ["Al", 0.0572, 0.8514, 0.201], ["Mg", 0.833, 0.883, 0.1478], ["O", 0.292, 0.2741, 0.7383], ["N", 0.0708, 0.9284, 0.3342], ["Al", 0.3571, 0.8579, 0.4477], ["O", 0.1769, 0.3286, 0.5328], ["Al", 0.2741, 0.7405, 0.0324], ["Mg", 0.1945, 0.8114, 0.7902], ["O", 0.9747, 0.6863, 0.4979], ["Al", 0.3132, 0.6394, 0.5074], ["Mg", 0.9864, 0.7193, 0.6682], ["O", 0.2355, 0.9648, 0.7312], ["Mg", 0.6953, 0.2031, 0.6469], ["Mg", 0.396, 0.9294, 0.1685], ["O", 0.8164, 0.785, 0.6822], ["Al", 0.063, 0.5412, 0.7941], ["Al", 0.9391, 0.2771, 0.9794], ["Al", 0.3856, 0.3274, 0.2619], ["O", 0.0218, 0.4726, 0.3429], ["Mg", 0.003, 0.3039, 0.2665], ["O", 0.0296, 0.2561, 0.8592], ["O", 0.0452, 0.5198, 0.948], ["Al", 0.6791, 0.0036, 0.4948], ["O", 0.247, 0.5966, 0.3718], ["O", 0.0657, 0.1281, 0.6641], ["O", 0.1372, 0.7593, 0.1023], ["O", 0.44, 0.0683, 0.7706], ["O", 0.6999, 0.5099, 0.1628], ["O", 0.8405, 0.962, 0.5024], ["O", 0.2001, 0.0818, 0.1705], ["N", 0.9123, 0.5598, 0.7508], ["Mg", 0.455, 0.7636, 0.8511], ["O", 0.3098, 0.8294, 0.9142], ["Al", 0.636, 0.0201, 0.2397], ["Mg", 0.087, 0.8241, 0.4786], ["Al", 0.7623, 0.6409, 0.7253], ["Mg", 0.0764, 0.0971, 0.0585], ["O", 0.9362, 0.7054, 0.9738], ["Al", 0.7959, 0.0373, 0.9018], ["Al", 0.5764, 0.9882, 0.7617], ["N", 0.334, 0.5242, 0.6163], ["O", 0.6315, 0.1302, 0.1411], ["O", 0.4334, 0.4694, 0.2563], ["N", 0.444, 0.7219, 0.445], ["O", 0.9427, 0.7477, 0.2058], ["Al", 0.1927, 0.2809, 0.8552], ["N", 0.7257, 0.6019, 0.8802], ["Mg", 0.8154, 0.7766, 0.4886], ["Mg", 0.9217, 0.0316, 0.3716], ["N", 0.3952, 0.2626, 0.1253], ["Al", 0.3779, 0.9626, 0.6756], ["Al", 0.574, 0.5775, 0.9223], ["O", 0.6592, 0.8446, 0.4777], ["O", 0.0222, 0.2544, 0.1031], ["Al", 0.9254, 0.5627, 0.4206], ["O", 0.563, 0.8963, 0.1914], ["O", 0.3811, 0.7601, 0.1381], ["Al", 0.9497, 0.178, 0.7475], ["O", 0.8486, 0.4012, 0.9797], ["N", 0.8972, 0.0316, 0.7789], ["Al", 0.5616, 0.2909, 0.4807], ["N", 0.7785, 0.634, 0.3706], ["O", 0.6883, 0.1892, 0.4738], ["O", 0.6345, 0.4072, 0.4079], ["Al", 0.0685, 0.9858, 0.7264], ["Al", 0.8258, 0.948, 0.6609], ["O", 0.03, 0.8775, 0.6298], ["O", 0.2683, 0.6089, 0.9584], ["Al", 0.9703, 0.8576, 0.9592], ["Mg", 0.5415, 0.1321, 0.0008], ["O", 0.0721, 0.9002, 0.8618], ["Mg", 0.3116, 0.0112, 0.8881], ["O", 0.7243, 0.7513, 0.1347], ["Mg", 0.7924, 0.163, 0.1518], ["Mg", 0.8472, 0.4259, 0.6587], ["O", 0.6441, 0.0347, 0.8923], ["Al", 0.4292, 0.0715, 0.4032], ["Al", 0.2499, 0.3923, 0.6466], ["Al", 0.8765, 0.5507, 0.9152], ["N", 0.4917, 0.856, 0.7182], ["O", 0.2323, 0.3547, 0.3033], ["O", 0.4723, 0.5891, 0.8114], ["O", 0.4959, 0.2696, 0.9084], ["Mg", 0.7959, 0.2977, 0.4002], ["O", 0.2439, 0.783, 0.5241], ["O", 0.5102, 0.4841, 0.0296], ["O", 0.7932, 0.0112, 0.249], ["Al", 0.3043, 0.1473, 0.0804], ["Al", 0.7951, 0.64, 0.2133], ["O", 0.3977, 0.0337, 0.0355], ["Al", 0.7062, 0.5251, 0.4712], ["Mg", 0.5998, 0.7436, 0.3621], ["O", 0.8457, 0.2685, 0.6931], ["N", 0.4195, 0.2375, 0.4001], ["Mg", 0.4542, 0.238, 0.7512], ["Mg", 0.7381, 0.7527, 0.9647], ["O", 0.1568, 0.4303, 0.7651], ["Mg", 0.387, 0.6419, 0.2858], ["N", 0.6809, 0.0237, 0.6525], ["O", 0.1872, 0.1373, 0.4136], ["N", 0.5554, 0.3165, 0.6357], ["O", 0.5483, 0.6532, 0.2289], ["O", 0.5758, 0.0327, 0.3778], ["O", 0.8487, 0.1526, 0.9903], ["O", 0.2652, 0.3796, 0.9605], ["O", 0.1379, 0.6634, 0.7504], ["Al", 0.8163, 0.4261, 0.1278], ["Al", 0.42, 0.3545, 0.0025], ["Al", 0.5528, 0.5096, 0.1779], ["O", 0.5606, 0.7282, 0.9779], ["Al", 0.5552, 0.762, 0.1251], ["N", 0.6635, 0.5929, 0.6101], ["O", 0.215, 0.1487, 0.9482], ["Mg", 0.5146, 0.4904, 0.6592], ["O", 0.9473, 0.2018, 0.394], ["O", 0.9025, 0.5502, 0.1401], ["N", 0.3392, 0.9617, 0.3252], ["O", 0.8461, 0.4494, 0.4947], ["O", 0.1415, 0.5366, 0.1522], ["Al", 0.1953, 0.0252, 0.3132], ["Al", 0.0194, 0.6437, 0.1032], ["O", 0.3997, 0.9882, 0.5312], ["Mg", 0.5603, 0.7566, 0.5902], ["Al", 0.2622, 0.2656, 0.4276], ["Mg", 0.066, 0.1973, 0.5152], ["Al", 0.1653, 0.4947, 0.3006], ["Mg", 0.3016, 0.5711, 0.7864]]}, "structure_after_r2scan": {"lattice_angstrom": [[11.59, -0.041, -0.085], [-0.041, 11.353, 0.195], [-0.085, 0.195, 11.801]], "sites_fractional": [["O", 0.0012, 0.9442, 0.0851], ["O", 0.826, 0.3089, 0.2246], ["O", 0.825, 0.8978, 0.9674], ["Al", 0.1799, 0.4934, 0.0115], ["Al", 0.0607, 0.8558, 0.2017], ["Mg", 0.8369, 0.8849, 0.1444], ["O", 0.295, 0.2721, 0.7405], ["N", 0.0703, 0.9298, 0.3331], ["Al", 0.3569, 0.8583, 0.4487], ["O", 0.1813, 0.3292, 0.5297], ["Al", 0.2748, 0.7417, 0.0363], ["Mg", 0.1949, 0.8072, 0.798], ["O", 0.9744, 0.6872, 0.5016], ["Al", 0.3131, 0.6377, 0.507], ["Mg", 0.986, 0.7199, 0.6679], ["O", 0.236, 0.9631, 0.7296], ["Mg", 0.6965, 0.2029, 0.6471], ["Mg", 0.3969, 0.9286, 0.1738], ["O", 0.8172, 0.7874, 0.6793], ["Al", 0.0594, 0.5327, 0.7895], ["Al", 0.9371, 0.2812, 0.977], ["Al", 0.3791, 0.3264, 0.2596], ["O", 0.0207, 0.4769, 0.345], ["Mg", 0.001, 0.3041, 0.2646], ["O", 0.0296, 0.253, 0.8637], ["O", 0.0439, 0.5005, 0.9387], ["Al", 0.6806, 0.0113, 0.4947], ["O", 0.2472, 0.5951, 0.3718], ["O", 0.0677, 0.1363, 0.6684], ["O", 0.1421, 0.7621, 0.1104], ["O", 0.4427, 0.0644, 0.7692], ["O", 0.6985, 0.5087, 0.1676], ["O", 0.8402, 0.9686, 0.5019], ["O", 0.2008, 0.0786, 0.1683], ["N", 0.9091, 0.5615, 0.7519], ["Mg", 0.4524, 0.7596, 0.8531], ["O", 0.3125, 0.8319, 0.9171], ["Al", 0.6387, 0.0203, 0.2402], ["Mg", 0.0863, 0.8273, 0.4811], ["Al", 0.7621, 0.6442, 0.7282], ["Mg", 0.0785, 0.1005, 0.0546], ["O", 0.9476, 0.6992, 0.9781], ["Al", 0.7976, 0.0366, 0.8954], ["Al", 0.578, 0.9824, 0.7578], ["N", 0.3364, 0.524, 0.62], ["O", 0.6335, 0.1264, 0.1336], ["O", 0.4275, 0.4706, 0.2545], ["N", 0.4444, 0.7215, 0.4445], ["O", 0.9453, 0.7503, 0.2067], ["Al", 0.1925, 0.282, 0.8515], ["N", 0.7265, 0.606, 0.8808], ["Mg", 0.8134, 0.7786, 0.4895], ["Mg", 0.9235, 0.0318, 0.3699], ["N", 0.3897, 0.2643, 0.1262], ["Al", 0.3772, 0.9609, 0.6743], ["Al", 0.5766, 0.5749, 0.9258], ["O", 0.6585, 0.8486, 0.4773], ["O", 0.0142, 0.2515, 0.1041], ["Al", 0.9252, 0.5658, 0.4218], ["O", 0.5646, 0.8899, 0.2046], ["O", 0.3844, 0.7592, 0.139], ["Al", 0.9511, 0.1824, 0.7491], ["O", 0.8437, 0.4042, 0.9838], ["N", 0.8985, 0.0314, 0.7759], ["Al", 0.56, 0.2946, 0.481], ["N", 0.78, 0.6397, 0.3709], ["O", 0.6874, 0.191, 0.4769], ["O", 0.6302, 0.4134, 0.4057], ["Al", 0.0693, 0.9872, 0.7266], ["Al", 0.8286, 0.9503, 0.6586], ["O", 0.0294, 0.8829, 0.6279], ["O", 0.2627, 0.6122, 0.9606], ["Al", 0.9741, 0.8563, 0.96], ["Mg", 0.5464, 0.1247, 0.9936], ["O", 0.0737, 0.8983, 0.8614], ["Mg", 0.3148, 0.0123, 0.8862], ["O", 0.7247, 0.7533, 0.1316], ["Mg", 0.7954, 0.162, 0.1437], ["Mg", 0.8298, 0.4341, 0.6579], ["O", 0.645, 0.0268, 0.8879], ["Al", 0.4317, 0.0733, 0.4024], ["Al", 0.2507, 0.3895, 0.6446], ["Al", 0.8796, 0.5528, 0.9143], ["N", 0.4906, 0.8497, 0.7156], ["O", 0.2269, 0.3518, 0.3016], ["O", 0.4717, 0.5825, 0.8171], ["O", 0.4941, 0.2689, 0.9103], ["Mg", 0.7965, 0.299, 0.3991], ["O", 0.2434, 0.782, 0.5218], ["O", 0.513, 0.4817, 0.0347], ["O", 0.796, 0.01, 0.2471], ["Al", 0.306, 0.1442, 0.0783], ["Al", 0.7919, 0.6392, 0.2164], ["O", 0.4006, 0.0313, 0.0364], ["Al", 0.7049, 0.5294, 0.4691], ["Mg", 0.5934, 0.762, 0.3557], ["O", 0.8438, 0.2733, 0.6965], ["N", 0.4189, 0.2398, 0.4001], ["Mg", 0.4572, 0.2381, 0.7534], ["Mg", 0.7321, 0.756, 0.9649], ["O", 0.1515, 0.422, 0.7554], ["Mg", 0.3897, 0.6404, 0.2903], ["N", 0.6815, 0.0219, 0.651], ["O", 0.186, 0.1343, 0.4161], ["N", 0.5568, 0.3162, 0.6343], ["O", 0.5515, 0.652, 0.2337], ["O", 0.5783, 0.0385, 0.3736], ["O", 0.8441, 0.1537, 0.9828], ["O", 0.2666, 0.3837, 0.952], ["O", 0.1381, 0.6593, 0.7505], ["Al", 0.8136, 0.4265, 0.1285], ["Al", 0.4203, 0.3546, 0.0024], ["Al", 0.5515, 0.5074, 0.1826], ["O", 0.5583, 0.727, 0.9811], ["Al", 0.5558, 0.7605, 0.1258], ["N", 0.6692, 0.5892, 0.6113], ["O", 0.2171, 0.1476, 0.9474], ["Mg", 0.5152, 0.4908, 0.6608], ["O", 0.948, 0.2033, 0.395], ["O", 0.9013, 0.5498, 0.1476], ["N", 0.3412, 0.964, 0.3261], ["O", 0.8439, 0.4492, 0.4942], ["O", 0.1367, 0.532, 0.1497], ["Al", 0.196, 0.0273, 0.3132], ["Al", 0.0189, 0.646, 0.1141], ["O", 0.4013, 0.9887, 0.5311], ["Mg", 0.5603, 0.756, 0.5866], ["Al", 0.2628, 0.2646, 0.4282], ["Mg", 0.0661, 0.1979, 0.5156], ["Al", 0.1633, 0.4953, 0.3002], ["Mg", 0.3, 0.5622, 0.7894]]}, "run_times": ["r²SCAN and HSE06 on the channel's crystal in our DFT code (4 atoms): 11 s on 16 vCPUs (Intel Xeon).", "melt, quench and vibrations of the glass with PET-MAD, 6 runs (131 atoms): 2,327 to 3,266 s each on 4 vCPUs (AMD EPYC).", "r²SCAN relaxation of the glass in our DFT code, 6 runs (131 atoms): 96 to 586 s each on 16 vCPUs (AMD EPYC, Intel Xeon).", "levels of the glass in our DFT code, once with HSE06 and twice with dielectric-dependent PBE0, 6 runs (131 atoms): 287 to 531 s each on 16 vCPUs (AMD EPYC, Intel Xeon).", "melt and quench of the insulator on the channel with PET-MAD, 10 runs (318 atoms): 1,454 to 3,241 s each on 16 vCPUs (AMD EPYC, Intel Xeon).", "r²SCAN relaxation of the stack in our DFT code, 10 runs (408 atoms): 329 to 1,126 s each on 16 vCPUs (AMD EPYC, Intel Xeon)."]}